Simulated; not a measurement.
{"formula": "AmSiF7", "space_group": "P2_1", "property": "electric field gradients and quadrupole couplings", "method": {"name": "r²SCAN", "program": "dft", "known_error": "In our tests on 74 crystals, none a known magnet or with a U, 83 quadrupole couplings lay typically 10% from the measured ones, but small ones can be far off, and in four salts with nearly degenerate d orbitals Fe's Mössbauer splittings were mostly 1.6 to 3 times too large."}, "notes": ["The gradients are for atoms at rest. Vzz is the tensor's principal value of largest size. A site's number counts its element's sites in the structure's order.", "Spin–orbit coupling is left out, which can move the gradients at and beside Am. In our tests it moved some heavy elements' by next to nothing, and Bi's in Bi₂Se₃ by over half.", "The gradients are those of the magnetic state, whose order, uneven filling of the orbitals or slight distortion can give a site a gradient or an asymmetry that the structure's symmetry forbids. Where it makes a site's atoms differ, the largest is given.", "The remaining notes are on the crystal's structure and ground state.", "Nearly all the compounds of Am from which the hull is built are copies of like elements' compounds, so a missing competing phase is likelier than usual.", "A partly filled 5f shell has several states in r²SCAN, and a calculation can end in one that is up to 0.1 eV per atom above the lowest, with another gap and another ranking of the magnetic orders. In our tests against measurement, r²SCAN bound trivalent americium too weakly, by about 0.8 eV for each Am atom, and tetravalent by 0.4. So it can make americium divalent where it really isn't.", "The ground state's moments on americium are the spins alone, without the orbital moments that spin–orbit coupling brings. In trivalent americium, the usual kind, the orbital moment cancels the spin, so americium may really have no moment.", "r²SCAN puts the filled 5f levels of americium too high and the empty ones too low, so the real gap may be much wider than r²SCAN's, as it was by 1.5 to 2 eV in our tests of three dioxides.", "The ground state's two gaps alone don't show whether spin–orbit coupling has inverted the bands.", "With spin–orbit coupling a gap in r²SCAN is usually too narrow, unless the bands are inverted, so it needn't be nearer the real one than the gap without.", "r²SCAN can choose the wrong magnetic order, or give one to a crystal that really has none."], "caution": "Some of these results are doubtful; see the notes after them.", "values": {"sites": {"Am": {"Vzz_1e21_V_per_m2": null}, "Si": {"Vzz_1e21_V_per_m2": -0.148, "asymmetry": 0.72}, "F1": {"Vzz_1e21_V_per_m2": 13.9, "asymmetry": 0.03, "Vzz_axis": "towards a neighbouring Si"}, "F2": {"Vzz_1e21_V_per_m2": -4.74, "asymmetry": 1.0}, "F3": {"Vzz_1e21_V_per_m2": 13.7, "asymmetry": 0.07, "Vzz_axis": "towards a neighbouring Si"}, "F4": {"Vzz_1e21_V_per_m2": 14.4, "asymmetry": 0.05, "Vzz_axis": "towards a neighbouring Si"}, "F5": {"Vzz_1e21_V_per_m2": 13.4, "asymmetry": 0.03, "Vzz_axis": "along c (towards a neighbouring Si)"}, "F6": {"Vzz_1e21_V_per_m2": 13.8, "asymmetry": 0.03, "Vzz_axis": "towards a neighbouring Si"}, "F7": {"Vzz_1e21_V_per_m2": 14.2, "asymmetry": 0.03, "Vzz_axis": "towards a neighbouring Si"}}}, "structure": {"cell": {"a": 6.046, "b": 5.108, "c": 7.857, "beta": 101.75}, "sites": [["Am", "2a", 0.1633, 0, 0.1884], ["Si", "2a", 0.3067, 0.0153, 0.7188], ["F", "2a", 0.1069, 0.7827, 0.7146], ["F", "2a", 0.1041, 0.588, 0.0543], ["F", "2a", 0.1039, 0.2492, 0.6948], ["F", "2a", 0.2713, -0.0011, 0.5002], ["F", "2a", 0.3428, 0.0353, 0.938], ["F", "2a", 0.4976, 0.751, 0.2773], ["F", "2a", 0.4881, 0.2871, 0.2615]], "relaxed_in": "r²SCAN", "starting_structure": "a guess, made by putting other elements into another crystal's structure, with its cell estimated from like compounds, by learned potentials and a fit to DFT's volumes"}, "ground_state": {"method": "r²SCAN", "program": "dft", "energy_above_hull_meV_per_atom": 0, "magnetic_order": "ferromagnetic", "kind_of_order_is_decided_in_this_method": false}, "notes_on_the_results": {"notes": ["In 10²¹ V/m², Vzz comes out as +23.5 (asymmetry 0.59) at Am. That isn't given as a value, since the f shell may be partly filled, and this calculation can't be relied on for which of its orbitals are filled.", "By Löwdin's projections, F1's p orbital along the axis of Vzz holds 1.76 electrons, and the two across it 1.93 each on average; F4's p orbital along the axis of Vzz holds 1.76 electrons, and the two across it 1.93 each on average; F7's p orbital along the axis of Vzz holds 1.76 electrons, and the two across it 1.93 each on average. These counts move charge from anions to cations, so they compare only between sites with like neighbours, and to about 0.03 electron. In our tests an imbalance of under 0.2 electron followed the gradient poorly.", "Where the asymmetry is near 1, Vzz's sign and axis say little.", "The remaining notes are on the crystal's structure and ground state.", "The magnetic order is undecided, since the lowest states are too close to rank with confidence."]}, "run_times": {"this_property": ["r²SCAN single point with electric field gradients (18 atoms, 200 k-points, spin-polarised): 1.7 min on 16 vCPUs (Intel Xeon).", "r²SCAN single point (18 atoms, 200 k-points, spin-polarised): 2.1 min on 16 vCPUs (Intel Xeon).", "Together these used 62 vCPU-minutes."]}}